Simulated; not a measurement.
{"formula": "LaPt", "space_group": "Cmcm", "property": "relaxed structure and ground state", "method": {"name": "LAK", "program": "VASP 6.6.1", "in_general": "The crystal is relaxed with density functional theory in VASP, a plane-wave PAW code, using LAK, a meta-GGA functional, with spin. DFT starts from a learned potential's guess (PET-MAD or PET-OMat) where that lies near the starting structure, and from the starting structure too where the guess goes far. A few collinear magnetic orders are tried wherever a moment survives, and the relaxation keeps the starting symmetry unless such an order lowers it. All this is at 0 K, for perfectly ordered crystals, without zero-point energy, spin–orbit coupling, a Hubbard U or long-range dispersion forces. VASP gives the energies, forces and stresses, and our own optimiser moves the atoms and the cell, with the stress corrected for the finite cutoff."}, "structure": {"cell": {"a": 4.055, "b": 11.411, "c": 4.661}, "sites": [["La", "4c", 0, 0.1349, 0.25], ["Pt", "4c", 0, 0.4045, 0.25]], "relaxed_in": "LAK", "starting_structure": "a calculated one from the Materials Project", "before_relaxation": {"space_group": "Cmcm", "cell": {"a": 3.985, "b": 11.166, "c": 4.546}, "sites": [["La", "4c", 0, 0.1356, 0.25], ["Pt", "4c", 0, 0.4088, 0.25]]}}, "values": {"volume_Å3_per_atom": 26.96, "density_g_per_cm3": 10.29, "formation_energy_eV_per_atom": -1.291, "band_gap_eV": 0.0, "magnetic_order": "none"}, "notes_on_the_results": {"notes": ["Relaxed LaPt: space group Cmcm, 4 atoms in the primitive cell, 26.96 Å³ per atom, 10.29 g/cm³", "Neighbours: La has 7 Pt (1 at 3.08, 4 at 3.12 and 2 at 3.32 Å) and 2 La at 3.86 Å. Pt has 7 La (1 at 3.08, 4 at 3.12 and 2 at 3.32 Å) and 2 Pt at 3.19 Å.", "Formation energy: −1.291 eV per atom, from double hcp La (space group P6_3/mmc, antiferromagnetic in LAK, unlike the real metal) and fcc Pt (space group Fm-3m, ferromagnetic in LAK, unlike the real metal).", "Magnetism: no moments. No lower state came from starting with parallel or opposed spins. The first, coarse run had moments, which died in the relaxation.", "Band gap (LAK): none, so it is a metal. The density of states at the Fermi level, averaged over about 0.1 eV, is 0.76 per eV per atom."]}, "run_times": {"this_calculation": ["VASP, LAK single point, 9 runs (light settings): from 90 s (4 atoms, 48 k-points, spin-polarised) to 11 min (8 atoms, 120 k-points, spin-polarised) on 4 vCPUs (AMD EPYC), summing to 42 min.", "The learned potential PET-OMat, finite-difference Hessian to precondition DFT's relaxation, 2 runs (4 atoms): 7 to 12 s each on 4 vCPUs (Intel Xeon).", "VASP, LAK relaxation, 2 runs (4 atoms): 12 min (1,050 k-points, 8 steps) and 14 min (200 k-points, spin-polarised, 7 steps) on 16 vCPUs (AMD EPYC).", "VASP, LAK single point with band energies (4 atoms, 420 k-points, bands at 214 k-points): 2.9 min on 16 vCPUs (AMD EPYC).", "Together these used 11 vCPU-hours."]}}